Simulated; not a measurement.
{"formula": "FePt", "space_group": "P4/mmm", "property": "surface energy and work function", "of": {"face": "(0 0 1)", "terminations": ["Fe, with Pt at 1.86 Å beneath it as cut", "Pt, with Fe at 1.86 Å beneath it as cut"]}, "method": {"name": "r²SCAN on a slab", "program": "dft", "known_error": "In our r²SCAN tests on four faces of Fe and Ni, work functions were 0.25 to 1.0 eV too low, and Fe's mean surface energy matched measurement; other magnets' are untested."}, "notes": ["The slab was started in the crystal's magnetic order, and no other was tried at the face.", "The surface stress is rough: in our test on one face of a metal, it went from 0.8 to 1.9 N/m with the mesh and the thickness.", "The moments are sizes, for each element's outermost atoms, however deep those lie. Each is within a sphere whose radius is about 0.4 of its atom's shortest bond, so a change in that bond at the face changes the value by that alone.", "The cut breaks 53.6 Fe–Pt (2.68 Å) bonds per nm², for the two new faces together.", "The slab's two sides differ, so its energy and stress are their means, and any pair of numbers is in the order of the terminations.", "The slab is bare and stoichiometric. A learned potential (PET-OMat) chose its cut and starting positions, from which r²SCAN relaxed it, with its middle held. A reconstruction may have been missed, and no other thickness was tried.", "The values leave out spin–orbit coupling.", "The remaining notes are on the crystal's structure and ground state.", "r²SCAN can give a metal moments that are too large, or that the real one lacks, and can choose the wrong order."], "values": {"mean_surface_energy_J_per_m2": 2.37, "work_function_eV": [4.44, 5.11], "mean_tensile_surface_stress_averaged_over_directions_N_per_m": 2.4, "outer_atoms_move_out_from_slab_middle_A": [{"Fe": -0.04}, {"Pt": -0.08}], "moment_within_spheres_of_topmost_atoms_μB": [{"Fe": 3.29, "Pt": 0.4}, {"Fe": 3.33, "Pt": 0.35}], "their_moment_within_spheres_in_the_crystal_μB": [{"Fe": 3.29, "Pt": 0.4}, {"Fe": 3.29, "Pt": 0.4}]}, "structure": {"cell": {"a": 2.732, "c": 3.726}, "sites": [["Fe", "1a", 0, 0, 0], ["Pt", "1d", 0.5, 0.5, 0.5]], "relaxed_in": "r²SCAN", "starting_structure": "a measured one from the Crystallography Open Database", "slab": {"atoms": 8, "thickness_A": 14.9, "surface_cell": {"a": 2.73, "b": 2.73, "gamma": 90.0}}}, "ground_state": {"method": "r²SCAN", "program": "dft", "energy_above_hull_meV_per_atom": 0, "magnetic_order": "ferromagnetic"}, "run_times": {"this_property": ["The learned potential PET-OMat, screening and relaxations of candidate slabs, 3 runs (at most 96 atoms): from 19 s (1 face) to 1.8 min (12 faces) on 16 vCPUs (AMD EPYC), summing to 2.6 min.", "r²SCAN relaxation in a fixed cell, 4 runs (spin-polarised, cell with vacuum): from 49 s (8 atoms, 196 k-points, 4 steps) to 5.8 min (24 atoms, 70 k-points, 5 steps) on 16 vCPUs (AMD EPYC), summing to 13 min.", "r²SCAN single point, 3 runs (spin-polarised, cell with vacuum): from 50 s (14 atoms, 240 k-points) to 3.2 min (24 atoms, 160 k-points) on 16 vCPUs (AMD EPYC), summing to 6.5 min.", "r²SCAN single point, 5 runs (spin-polarised): from 69 s (2 atoms, 7,200 k-points) to 3.8 min (8 atoms, 400 k-points, cell with vacuum) on 4 vCPUs (Intel Xeon), summing to 14 min.", "Together these used 6.9 vCPU-hours.", "These runs were for 4 cuts of its faces together."]}}